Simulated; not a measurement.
{"formula": "Ag2AuGeTe4", "space_group": "I-42m", "property": "optical response and colour of a metal", "method": {"name": "r²SCAN+rVV10", "program": "dft", "known_error": "In our tests on 21 metals, its reflectance near 633 nm missed the measured one by 4 percentage points in the median, but by 19 to 28 in copper, TiN and AuAl₂, and in an earlier test by 38 in VN."}, "notes": ["The spectrum is that of independent particles, without local fields or spin–orbit coupling. The free electrons' damping isn't calculated, but taken as 0.1 eV. The transitions between bands are smeared by 0.1 eV, and their lifetimes, which would smooth peaks and dips, are left out.", "A reflectance is a flat surface's at normal incidence, and the colour is that of its mirror reflection in daylight. They and ε are means over polarisations. The film is free-standing and has that mean ε, and the sunlight is AM1.5G. The sphere is far smaller than the wavelength, and a value for a range is a mean over photon energy. The dip is the lowest clear local minimum from 390 to 750 nm, and its place is only rough.", "r²SCAN+rVV10 puts the filled d bands of Ag too high, so any transitions from them begin too low, in a true metal by some tenths of an eV.", "The lowest plasmon is taken as the first energy at which ε₁ rises through zero with an ε₂ under 2, or under 5 if that zero is sharp. The strongest peak of energy loss can lie far higher. Over 8 eV ε₁ often grazes zero, so the plasmon can be many eV wide, and another zero could have counted. Its energy hasn't been tested against measurement."], "values": {"unscreened_plasma_energy_of_free_electrons_eV": 2.86, "least_unscreened_plasma_energy_over_polarisations_eV": 2.75, "polarisation_of_plasmon_and_onset": "none, as they are those of the mean ε", "lowest_plasmon_eV": 13.57, "interband_onset_eV": null, "reflectance_percent": {"450 nm": 29, "550 nm": 22, "633 nm": 26, "650 nm": 28}, "permittivity_at_633_nm": {"ε1": 2.7, "ε2": 5.4}, "dip_in_reflectance": {"wavelength_nm": 580, "reflectance_percent": 21}, "interband_ε2": {"0.5 eV": 13, "0.75 eV": 14, "1 eV": 7.3, "1.25 eV": 9.2, "1.5 eV": 9.2, "2 eV": 4.9, "3 eV": 6.7, "5 eV": 8.6}, "colour_CIELAB": {"L*": 56, "a*": 2, "b*": -8, "C*": 8}, "sunlight_absorbed_by_an_opaque_piece_percent": 66, "daylight_through_a_10_nm_film_percent": 62, "width_of_hyperbolic_range_eV": 0.0, "absorption_of_a_small_sphere_in_water_um2_per_um3": {"400 to 700 nm": 13, "700 to 1350 nm": 11}, "mean_interband_ε2_from_800_to_2500_nm": 10}, "structure": {"cell": {"a": 6.148, "c": 12.776}, "sites": [["Ag", "4d", 0, 0.5, 0.25], ["Au", "2a", 0, 0, 0], ["Ge", "2b", 0, 0, 0.5], ["Te", "8i", 0.2444, 0.2444, 0.3793]], "relaxed_in": "r²SCAN+rVV10", "starting_structure": "a calculated one from the Alexandria database"}, "ground_state": {"method": "r²SCAN+rVV10", "program": "dft", "energy_above_hull_meV_per_atom": 57, "magnetic_order": "none"}, "notes_on_the_results": {"notes": ["The free electrons' plasma energy is 2.86 eV (2.9 across c and 2.7 along c). The mean ε₁ first rises through zero at 1.00 eV, but with an ε₂ of 8.1 that is too damped to count as a plasmon. The lowest zero that is sharp, or has little loss, is the plasmon at 13.57 eV.", "Up to 8 eV, the mean ε₂ of the transitions between bands has local peaks of 9.9 at 4.1 eV and 10 at 5.2 eV. It is already over 1 at 0.3 eV, the lowest energy that is looked at, so no onset is given. A clear window, in which it stays under 1 just above the plasmon, is looked for only where the plasmon lies under 5 eV.", "At 633 nm, depending on the polarisation, it reflects 25% across c and 27% along c, a contrast of 3 points by the unrounded values.", "Between 0.5 and 5 eV, a small sphere of it in water absorbs with its most prominent peak at 1.92 eV, where its cross-section for each volume is 17 μm² per μm³ and ε is 2.3 + 5.6i for the polarisation that absorbs most. By 5 eV that cross-section has risen further, to 37. The sphere's plasmon needs ε₁ near −3.5 and a small ε₂.", "From 5.37 eV to 5.57 eV, ε₁ is negative for one polarisation and positive for another, and that is the widest of several such stretches. But to count as hyperbolic it has to be larger in size than ε₂ in both, and no such range is 0.05 eV wide. Within that stretch it comes nearest at 5.49 eV, where ε is −0.67 + 8.6i across c and 0.75 + 9.5i along c."]}, "run_times": {"this_property": ["r²SCAN+rVV10 single point with independent-particle optics (8 atoms, 245 k-points, 134 bands, k·p interpolation between the k-points): 82 s on 4 vCPUs (AMD EPYC)."]}}